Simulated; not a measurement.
{"formula": "Ba5AgAu4", "space_group": "P4/mmm", "property": "Bader charges", "method": {"name": "r²SCAN, with Bader's analysis of the density", "program": "our DFT code", "known_error": "In our tests on over 100 crystals, our DFT code's and VASP's mean charges of an element differed by 0.01 e in the median, and by about 0.3 e at most, in perchlorates, where our DFT code's match a calculation with all the electrons."}, "notes": ["Sites are numbered by element in the order of the structure's list, and are given only where an element's atoms differ by 0.05 e or more.", "A Bader charge is not an oxidation state: in a salt it's usually smaller, and in an alloy it also counts how the atoms share the space.", "Our own script averages the atoms' charges, and gives any maximum of the density on a bond between two like atoms of a non-metal or metalloid to those atoms.", "Electrons between the atoms, as in an electride, count as an atom's unless the density has a maximum there.", "The values leave out spin–orbit coupling."], "values": {"mean_charges_e": {"Ba": 1.21, "Ag": -1.05, "Au": -1.25}, "charges_of_unlike_sites_e": {"Ba1": 1.23, "Ba2": 1.23, "Ba3": 1.18}, "mean_basin_volumes_Å3": {"Ba": 27.8, "Ag": 36.2, "Au": 36.2}}, "structure": {"cell": {"a": 3.998, "c": 20.025}, "sites": [["Ba", "1a", 0, 0, 0], ["Ba", "2g", 0, 0, 0.1985], ["Ba", "2g", 0, 0, 0.3952], ["Ag", "1d", 0.5, 0.5, 0.5], ["Au", "2h", 0.5, 0.5, 0.0989], ["Au", "2h", 0.5, 0.5, 0.2984]], "relaxed_in": "r²SCAN", "starting_structure": "a calculated one from the Alexandria database"}, "ground_state": {"method": "r²SCAN", "program": "our DFT code", "energy_above_hull_meV_per_atom": 30, "magnetic_order": "none"}, "run_times": {"this_property": ["Our DFT code, r²SCAN single point with Bader charges (10 atoms, 324 k-points): 34 s on 4 vCPUs (AMD EPYC)."]}}